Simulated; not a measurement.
{"formula": "BaAgAuZn", "space_group": "R3m", "property": "electric field gradients and quadrupole couplings", "method": {"name": "r²SCAN", "program": "dft", "known_error": "These runs use's own PAW data, which differ from the ground state's."}, "notes": ["The gradients are for atoms at rest. Vzz is the tensor's principal value of largest size. A coupling is the size of eQVzz/h, for the isotope's tabulated quadrupole moment Q (Stone, IAEA, INDC(NDS)-0833, 2021).", "Spin–orbit coupling is left out, which can move the gradients at and beside Au. In our tests it moved some heavy elements' by next to nothing, and Bi's in Bi₂Se₃ by over half."], "caution": "Some of these results are doubtful; see the notes after them.", "values": {"sites": {"Ba": {"Vzz_1e21_V_per_m2": -9.66, "asymmetry": 0.0, "isotope": "137Ba", "quadrupole_coupling_size_MHz": 55.1, "highest_NQR_line_MHz": 27.6}, "Ag": {"Vzz_1e21_V_per_m2": 10.9, "asymmetry": 0.0}, "Au": {"Vzz_1e21_V_per_m2": 26.6, "asymmetry": 0.0, "Vzz_axis": "along c", "isotope": "197Au", "quadrupole_coupling_size_MHz": 351, "highest_NQR_line_MHz": 176}, "Zn": {"Vzz_1e21_V_per_m2": 7.43, "asymmetry": 0.0, "isotope": "67Zn", "quadrupole_coupling_size_MHz": 21.9, "highest_NQR_line_MHz": 6.58}}}, "structure": {"cell": {"a": 4.607, "c": 16.858}, "sites": [["Ba", "3a", 0, 0, 0], ["Ag", "3a", 0, 0, 0.1976], ["Au", "3a", 0, 0, 0.7993], ["Zn", "3a", 0, 0, 0.4945]], "relaxed_in": "r²SCAN", "starting_structure": "a calculated one from the Alexandria database"}, "ground_state": {"method": "r²SCAN", "program": "dft", "energy_above_hull_meV_per_atom": 48, "magnetic_order": "none"}, "notes_on_the_results": {"notes": ["By Löwdin's projections in the DFT code, Au's d orbitals hold 9.75 electrons, and dxy + dx²−y² − (dxz + dyz)/2 − dz² is −0.01, with z along the axis of Vzz. These counts move charge from anions to cations, so they compare only between sites with like neighbours, and to about 0.03 electron. A positive imbalance makes Vzz more positive, but uneven p orbitals, which aren't counted, often outweigh it.", "The gradient at Au is less sure than the known error says. Those of linear gold(I) were 11 to 38% too small, and those of square-planar gold(III) up to 1.9 mm/s off, most of all where the measured one is near zero.", "At Ba, Ag and Zn, a coarser mesh of k-points may change the gradient by up to a quarter, or by 0.04 × 10²¹ V/m² where it is small."]}, "run_times": {"this_property": ["r²SCAN single point with electric field gradients (4 atoms, 12,348 k-points): 6.5 min on 4 vCPUs (Intel Xeon).", "r²SCAN single point with electric field gradients on a coarser k-mesh as a check (4 atoms, 5,324 k-points): 89 s on 4 vCPUs (Intel Xeon).", "r²SCAN single point (4 atoms, 2,646 k-points): 55 s on 4 vCPUs (AMD EPYC).", "Together these used 36 vCPU-minutes."]}}